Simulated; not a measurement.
{"formula": "MgAs2Te4", "space_group": "R-3m", "property": "band gap under pressure", "method": {"name": "r²SCAN+rVV10, from cells of slightly less and more volume with the shape and atoms relaxed, at 0 K", "program": "dft", "known_error": "In our tests of r²SCAN on nine mostly stiff crystals without moments, the gap's dE/d ln V was on average 1.0 eV from the measured one and its dE/dP 7 meV per GPa, though a soft crystal's error per GPa can be many times that."}, "notes": ["Its molecules, chains or layers are only weakly bound to one another, so the modulus, and any slope per GPa, is rough.", "The slopes leave out spin–orbit coupling, which can change them.", "The remaining notes are on the crystal's structure and ground state.", "Without spin–orbit coupling, a narrow gap in r²SCAN+rVV10 of a compound of Sb, Te, Hg or Tl can be too wide as well as too narrow."], "caution": "Some of these results are doubtful; see the notes after them.", "structure": {"cell": {"a": 4.106, "c": 40.143}, "sites": [["Mg", "3a", 0, 0, 0], ["As", "6c", 0, 0, 0.423], ["Te", "6c", 0, 0, 0.1276], ["Te", "6c", 0, 0, 0.2904]], "relaxed_in": "r²SCAN+rVV10", "starting_structure": "a calculated one from the Alexandria database"}, "values": {"gap_slope_with_pressure_meV_per_GPa": null, "gap_slope_with_log_volume_eV": null, "least_direct_gap_slope_with_log_volume_eV": 4.3, "hydrostatic_bulk_modulus_GPa": 32.1}, "ground_state": {"method": "r²SCAN+rVV10", "program": "dft", "energy_above_hull_meV_per_atom": 55, "band_gap_eV": 0.78, "band_gap_with_spin_orbit_eV": 0.71, "magnetic_order": "none"}, "notes_on_the_results": {"notes": ["With 2% less and more volume (steps of 0.02 in ln V), and the shape and atoms relaxed, the pressure changes by +0.72 and −0.56 GPa, which is a bulk modulus of 32.1 GPa. Each 1% of volume changes a by 0.15% and c by 0.70%.", "The r²SCAN+rVV10 gap changes by −66 meV when squeezed and by +79 meV when stretched. Those make no single slope. The squeezed side alone gives a dE/d ln V of 3.29 eV and the stretched side 3.96, and neither counts as a result.", "The least direct gap changes by −99 meV when squeezed and by +73 meV when stretched, so its dE/d ln V is 4.30 eV and its dE/dP is −133.8 meV per GPa."]}, "run_times": {"this_property": ["r²SCAN+rVV10 relaxation in a fixed cell, 5 runs (7 atoms, 256 k-points): from 5 s (1 step) to 12 s (4 steps) on 16 vCPUs, summing to 42 s.", "r²SCAN+rVV10 single point with band energies, 3 runs (7 atoms, 128 k-points): from 10 s to 11 s (both of those: bands at 25 k-points) on 4 vCPUs (AMD EPYC), summing to 32 s.", "Together these used 13 vCPU-minutes."]}}